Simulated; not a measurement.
{"material": "amorphous As₅S₈₅Se₁₀", "nominal_atomic_percent": {"As": 5.0, "S": 85.0, "Se": 10.0}, "how_its_cells_were_made": "A learned potential (a NEP) cooled 6 melts of about 100 atoms (starting temperature 1200 K) at 0.7 K/ps, under 0.3 GPa, and another, PET-MAD, annealed them. VASP, in r²SCAN+rVV10 without spin, then relaxed each glass's atoms and volume at 0 K. The melts were cooled under a load, which was chosen to bring six trial glasses near their measured densities. So fast a quench leaves more disorder than a real glass has, and the composition may really crystallise or unmix.", "cell": "Number 4 of 6. One cell's values scatter about the glass's.", "atoms_in_the_cell": {"As": 6, "S": 86, "Se": 10}, "structure": {"method": "A learned potential's quench, last relaxed in r²SCAN+rVV10 by our DFT code.", "cubic_cell_side_angstrom": 14.214, "positions_angstrom": {"As": [[3.45, 12.01, 13.68], [5.03, 13.15, 7.71], [9.25, 13.75, 11.97], [10.1, 11.15, 9.58], [7.15, 3.39, 4.28], [9.19, 0.34, 8.58]], "S": [[3.92, 5.28, 2.08], [0.36, 2.78, 3.87], [3.92, 9.41, 11.34], [12.97, 7.57, 6.7], [3.92, 6.89, 7.97], [0.52, 2.6, 10.11], [12.76, 8.88, 5.15], [7.53, 2.83, 14.14], [9.04, 7.0, 10.26], [3.17, 2.29, 0.51], [13.6, 1.33, 12.87], [1.26, 4.78, 13.34], [2.99, 13.82, 8.57], [11.98, 0.28, 13.46], [0.26, 10.03, 5.08], [10.26, 3.81, 10.29], [14.19, 0.81, 10.9], [8.48, 1.92, 5.35], [11.27, 0.29, 9.49], [8.9, 12.35, 8.08], [13.29, 3.47, 8.89], [3.8, 9.78, 13.37], [9.7, 5.38, 14.05], [8.1, 5.96, 8.85], [4.83, 10.45, 2.48], [13.09, 7.81, 12.43], [11.87, 12.36, 5.26], [1.51, 12.38, 12.48], [12.25, 8.72, 1.33], [12.34, 3.67, 1.07], [1.64, 9.2, 3.8], [11.35, 6.08, 3.22], [4.62, 13.0, 12.0], [5.75, 2.05, 8.57], [9.14, 4.01, 8.65], [7.26, 10.04, 4.73], [2.37, 0.16, 2.92], [7.58, 13.28, 13.49], [4.91, 4.63, 10.54], [14.14, 8.14, 1.35], [10.7, 7.95, 9.43], [10.47, 4.8, 4.45], [8.64, 8.95, 1.73], [6.31, 11.32, 1.37], [2.35, 2.94, 13.02], [12.6, 0.3, 2.82], [8.57, 11.63, 4.84], [4.58, 10.91, 7.7], [9.99, 9.38, 8.16], [6.54, 4.96, 11.72], [0.29, 9.37, 11.43], [7.33, 9.8, 0.39], [2.24, 5.44, 3.3], [13.0, 5.14, 2.3], [11.66, 8.75, 13.36], [7.91, 7.05, 2.12], [2.07, 12.04, 9.07], [5.79, 8.84, 10.74], [9.62, 1.38, 3.73], [8.49, 10.66, 11.14], [2.76, 5.13, 5.22], [2.25, 6.23, 12.37], [6.76, 10.51, 10.0], [4.14, 13.8, 5.72], [2.53, 10.92, 7.42], [12.77, 1.82, 4.19], [9.39, 12.15, 3.02], [5.37, 10.76, 4.48], [1.4, 5.91, 10.37], [13.24, 12.79, 3.76], [4.84, 2.86, 6.93], [12.92, 12.65, 6.99], [5.85, 0.05, 13.07], [1.17, 9.76, 1.89], [4.65, 7.2, 2.02], [7.97, 0.61, 10.48], [5.53, 1.93, 3.56], [13.42, 5.7, 5.84], [12.11, 4.76, 9.95], [11.83, 4.55, 6.17], [10.22, 1.3, 13.06], [1.6, 1.0, 1.33], [6.25, 7.22, 3.33], [8.89, 3.96, 1.02], [13.69, 10.01, 9.8], [4.61, 2.64, 10.2]], "Se": [[8.57, 14.13, 2.44], [6.2, 4.46, 6.24], [3.46, 7.23, 5.91], [1.98, 7.5, 9.05], [5.85, 14.1, 4.3], [11.72, 4.58, 13.37], [12.49, 0.51, 7.67], [0.03, 10.96, 13.17], [5.9, 4.23, 13.74], [1.93, 1.6, 4.77]]}}, "density": {"method": "The volume that VASP's r²SCAN+rVV10 gave after the learned potential's quench.", "known_error": "It was about 4% under the measured density in 32 chalcogenide glasses and films.", "g_per_cm3": 2.31}, "thermal_conductivity": {"method": "Calculated by the harmonic theory of Allen and Feldman, in r²SCAN+rVV10 without spin, by our plane-wave PAW DFT code. That relaxed the cell's atoms again at its volume, to 0.003 eV/Å, and found its force constants by perturbation theory, at 300 eV and Γ. They were interpolated to 4×4×4 wavevectors, with the long-ranged forces of the Born charges. A mode's diffusivity sums its couplings to the others by the heat flux, and we gave that sum's delta function a Gaussian's standard deviation of 0.59 meV, which is four spacings of the lower half of the modes. The modes have Bose–Einstein statistics, and the structure is frozen at every temperature. Anharmonicity, the long free paths of sound waves, any electrons' heat and a film's interfaces are left out.", "known_error": "It usually reads low, and it failed its check on changes. For about 35 chalcogenide glasses and films at room temperature, it gave a median of about 0.75 of the measured value, and 0.6 to 1.15 for eight in ten. Most bulk selenides read about 0.7, as did Ge₂Sb₂Te₅, the best-measured film, while one laboratory's films and two Te-rich glasses mostly read high. It followed the changes among bulk Ge–Ga–Se glasses, but among like tellurides it did worse than assuming none. Other temperatures are unchecked, and many such glasses soften or crystallise below 600 K.", "at_300_k_w_per_m_k": 0.13, "along_x_y_and_z_at_300_k_w_per_m_k": [0.124, 0.13, 0.135], "by_temperature_w_per_m_k": {"100 K": 0.118, "150 K": 0.125, "200 K": 0.128, "250 K": 0.129, "300 K": 0.13, "400 K": 0.131, "500 K": 0.131, "600 K": 0.132}}, "dielectric_response": {"method": "Perturbation theory in r²SCAN+rVV10 by our DFT code, on one shifted k-point, with the ions' part from the harmonic modes at Γ. One soft mode can dominate that part in a cell.", "known_error": "These weren't checked against measurements, and defect levels in a quenched cell's gap can inflate them. In 99 chalcogenide cells the electronic constant was a median 6% above that of a method in VASP, and the static one 9%.", "electronic_dielectric_constant": 4.83, "static_dielectric_constant": 5.35, "mean_born_charges_e": {"As": 1.41, "S": -0.11, "Se": 0.1}}, "run_times": ["r²SCAN+rVV10 relaxation, perturbation theory with a field and Allen–Feldman sums in our DFT code (102 atoms): 833 s on 16 vCPUs (AMD EPYC)."]}